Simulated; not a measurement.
{"material": "HfO2 with In on 12.5% of the cation sites and compensating vacancies on 3.12% of the O sites, stress-free", "series": ["HfO2 with 4 X on cation sites and 2 anion vacancies, in a cell of 32 formula units, stress-free: the element X changes", "HfO2 with 2n In on cation sites and n anion vacancies, in a cell of 32 formula units, stress-free: the number n changes", "Fluorite oxides with 4 In on cation sites and 2 anion vacancies, in a cell of 32 formula units, stress-free: the host changes"], "method": "Plane-wave PAW DFT in our DFT code, with static nuclei, in a neutral periodic cell of 32 formula units, Hf28In4O62. Structures were searched with the learned potential PET-MAD, which also proposed the steps, and relaxed on r²SCAN+rVV10's forces at the k-point (¼, ¼, ¼). Values in r²SCAN, PBEsol and LDA are each relaxed again in that functional, on its own lattice, and HSE06's are single points on the r²SCAN+rVV10 structures. Energies, gaps and charges are taken on four k-points that include Γ, after a search for lower electronic states, which also tries spin in the main method, and in the others if the gap is narrow. A gap is between the last filled and the first empty level there, a defect's included. The smooth cutoff is centred at 570 eV, or 510 eV in HSE06. The cell's edges are free and its angles held. The polar phase's long axis is a, its polar and spacer layers alternate along b, and its polar axis is c. Space groups are those of the pure oxides. The starting state was tested for a plateau by relaxing its atoms further, towards 0.001 eV/Å, and then its cell if they moved, and any fall of over 0.5 meV per formula unit was kept. The reversed states and any minimum on a route weren't tested so. The cations are in one fixed quasi-random arrangement. Coordinations are Hoppe's effective ones, with their weighted bond lengths. The dopants' and vacancies' sites aren't searched again in the reversed state, so it can differ in energy. Uniform reversal is a climbing elastic band on which the rows of anions along c are held in step, as is the ions' net shift along a and b. The atoms are otherwise free. A barrier is its top over the starting state. That top wasn't tested for a second unstable direction, so a lower way may lie beside it. The polarisation is half the charge that a reversal moves along c, by Berry phases. Those phases, and the images' and the reversed state's energies, are at (¼, ¼, ¼). The steepest slope is the field along c at which the band's own path would run downhill throughout. Nothing is relaxed in a field, so it only estimates the intrinsic coercive field. Real films switch by nuclei and moving walls, at lower fields. The free path holds no atoms, and its barrier depends on the cell's size. It was searched with PET-MAD, on which its way between the saddles rests. The other methods have only the saddle that is highest in the main one.", "known_errors": ["The checks against measurements give mean differences, for r²SCAN+rVV10 unless another method is named. Our marks were set beforehand. A value's is in brackets, and changes between compositions or stresses have to be within 50% of their size, with 80% going the right way.", "The polarisation by the tetragonal route, against spontaneous ones inferred from Y-doped HfO2 films: 12% off on 3 values (mark 20%). This met our marks.", "That polarisation, against √3 times the remanent one of (111) HfO2 films with Ce, Y or Zr: 2.1 times as large on 5 values (mark 20%); the changes are 46% off; 2 of 2 go the right way. This missed our marks. A remanent value counts only the part of a film that is polar and switches.", "The steepest slope of a uniform reversal's energy against its polarisation, on the route where it's least, against the coercive fields along c of (111) HfO2 films with Ce, Y or Zr: 7.7 times as large on 5 values (mark 50%). This missed our marks. Films switch by nuclei and moving walls.", "Barriers have no measured values. Other dopants weren't checked, nor the effects of vacancies or strain.", "VASP's r²SCAN+rVV10 differs by 4% on 22 barriers (of 74 meV per formula unit on average).", "In undoped crystals, on 24 barriers (of 106 meV per formula unit on average), the differences from the RPA are 5% for r²SCAN+rVV10, 7% for r²SCAN, 5% for PBEsol, 9% for LDA and 12% for HSE06.", "The free path is searched twice, the second time harder, and the lower sound one is kept. ", "Our DFT code warns that the Berry phases' mesh is coarse, but 2×2×4 k-points changed 15 polarisations by 0.3% at most.", "Another quasi-random arrangement of the dopants changed 48 uniform barriers by 11% on average, and 37 meV per formula unit at most."], "doubts": ["Some of these results are doubtful; see the notes after them."], "starting_state": {"r²SCAN+rVV10": {"a_b_c_A": [5.229, 5.042, 5.072], "volume_per_cation_site_A3": 33.43, "by_element": {"In": {"coordination": 6.0, "bond_A": 2.169, "bader_charge_e": 2.0}, "Hf": {"coordination": 6.6, "bond_A": 2.126, "bader_charge_e": 2.73}, "O": {"coordination": 3.4, "bond_A": 2.13, "bader_charge_e": -1.36}}, "mean_anion_shifts_from_fluorite_A": {"tetragonal_along_a": 0.31, "polar_along_c": 0.246, "antipolar_along_c": 0.255}}, "gap_eV": {"r²SCAN+rVV10": 3.87, "HSE06": 4.96}}, "uniform_reversal": {"by the tetragonal structure": {"motion": "The threefold oxygens go back through their fluorite sites, and the same layers end polar.", "barrier_meV_per_formula_unit": {"r²SCAN+rVV10": 65.2, "r²SCAN": 66.3, "PBEsol": 61.5, "LDA": 60.0, "HSE06": 62.7}, "polarisation_uC_per_cm2": {"r²SCAN+rVV10": 42.8, "r²SCAN": 41.1, "PBEsol": 43.1, "LDA": 45.2}, "steepest_slope_as_a_field_there_and_back_MV_per_cm": {"r²SCAN+rVV10": [14.5, 8.4], "r²SCAN": [14.3, 8.2], "PBEsol": [14.0, 7.6], "LDA": [14.5, 7.4]}, "reversed_state's_energy_meV_per_formula_unit": {"r²SCAN+rVV10": 33.5, "r²SCAN": 32.2, "PBEsol": 33.7, "LDA": 36.4}, "r²SCAN+rVV10": {"tetragonal_minimum": "none, so the band may pass by other structures", "anions'_mean_travel_against_the_cations_A": 0.474, "effective_charge_of_an_anion_over_that_travel_e": -1.95, "images": {"charge_switched_uC_per_cm2": [0.0, 5.3, 11.1, 17.7, 25.0, 32.7, 40.5, 48.1, 54.1, 66.1, 74.3, 80.5, 85.7], "energy_meV_per_formula_unit": [0.0, 6.9, 23.2, 42.0, 56.7, 63.8, 64.3, 64.9, 65.3, 60.0, 48.9, 38.2, 33.5], "largest_force_left_eV_per_A": 0.03}}, "top": {"r²SCAN+rVV10": {"a_b_c_A": [5.184, 5.074, 5.068], "volume_per_cation_site_A3": 33.32, "by_element": {"In": {"coordination": 6.0, "bond_A": 2.178, "bader_charge_e": 2.02}, "Hf": {"coordination": 6.4, "bond_A": 2.127, "bader_charge_e": 2.73}, "O": {"coordination": 3.3, "bond_A": 2.133, "bader_charge_e": -1.36}}, "mean_anion_shifts_from_fluorite_A": {"tetragonal_along_a": 0.25, "polar_along_c": -0.048, "antipolar_along_c": -0.041}}, "gap_eV": {"r²SCAN+rVV10": 4.25, "HSE06": 5.31}}}, "with the layers changing roles": {"motion": "The spacer layers turn polar as the polar ones turn into spacers. Halfway is the Pbcn structure, or the tetragonal one where the antipolar shift vanishes.", "barrier_meV_per_formula_unit": {"r²SCAN+rVV10": 68.0, "r²SCAN": 67.4, "PBEsol": 64.9}, "polarisation_uC_per_cm2": {"r²SCAN+rVV10": 44.8, "r²SCAN": 43.2, "PBEsol": 45.1, "LDA": 47.2}, "steepest_slope_as_a_field_there_and_back_MV_per_cm": {"r²SCAN+rVV10": [12.1, 15.3], "r²SCAN": [12.3, 14.8], "PBEsol": [11.7, 14.7], "LDA": [11.7, 14.4]}, "reversed_state's_energy_meV_per_formula_unit": {"r²SCAN+rVV10": 23.8, "r²SCAN": 23.3, "PBEsol": 24.7, "LDA": 26.8}, "antipolar_shift_near_halfway_A": {"r²SCAN+rVV10": 0.07, "r²SCAN": 0.06, "PBEsol": 0.05, "LDA": 0.03}, "r²SCAN+rVV10": {"anions'_mean_travel_against_the_cations_A": 0.498, "effective_charge_of_an_anion_over_that_travel_e": -1.94, "images": {"charge_switched_uC_per_cm2": [0.0, -0.7, 1.8, 5.2, 11.1, 18.2, 28.8, 45.3, 64.0, 72.0, 79.8, 84.3, 88.2, 89.7, 89.6], "energy_meV_per_formula_unit": [0.0, 0.4, 0.8, 6.4, 20.4, 37.4, 51.8, 61.4, 68.0, 63.8, 47.1, 32.9, 24.9, 23.8, 23.8], "largest_force_left_eV_per_A": 0.06}}, "top": {"r²SCAN+rVV10": {"a_b_c_A": [5.2, 5.073, 5.068], "volume_per_cation_site_A3": 33.43, "by_element": {"In": {"coordination": 6.0, "bond_A": 2.171, "bader_charge_e": 2.02}, "Hf": {"coordination": 6.3, "bond_A": 2.122, "bader_charge_e": 2.73}, "O": {"coordination": 3.3, "bond_A": 2.129, "bader_charge_e": -1.36}}, "mean_anion_shifts_from_fluorite_A": {"tetragonal_along_a": 0.263, "polar_along_c": -0.099, "antipolar_along_c": 0.093}}, "gap_eV": {"r²SCAN+rVV10": 4.21, "HSE06": 5.28}}}, "across the cation planes": {"motion": "The threefold oxygens go on through a plane of cations, by the Pbcm structure. That moves charge the opposite way to the other two routes.", "barrier_meV_per_formula_unit": {"r²SCAN+rVV10": 158.1, "r²SCAN": 166.5, "PBEsol": 154.1, "LDA": 154.4, "HSE06": 179.5}, "polarisation_uC_per_cm2": {"r²SCAN+rVV10": 69.3, "r²SCAN": 70.1, "PBEsol": 68.9, "LDA": 69.0}, "steepest_slope_as_a_field_there_and_back_MV_per_cm": {"r²SCAN+rVV10": [17.0, 17.0], "r²SCAN": [17.6, 17.9], "PBEsol": [16.9, 17.4], "LDA": [17.8]}, "reversed_state's_energy_meV_per_formula_unit": {"r²SCAN+rVV10": 7.1, "r²SCAN": 7.3, "PBEsol": 6.8, "LDA": 6.8}, "r²SCAN+rVV10": {"anions'_mean_travel_against_the_cations_A": 0.735, "effective_charge_of_an_anion_over_that_travel_e": -2.03, "images": {"charge_switched_uC_per_cm2": [0.0, 8.2, 19.5, 34.3, 52.4, 72.4, 91.1, 107.5, 120.7, 130.8, 138.6], "energy_meV_per_formula_unit": [0.0, 12.3, 49.3, 98.9, 141.4, 158.2, 141.5, 99.4, 52.9, 20.8, 7.1], "largest_force_left_eV_per_A": 0.07}}, "top": {"r²SCAN+rVV10": {"a_b_c_A": [5.253, 4.991, 5.027], "volume_per_cation_site_A3": 32.95, "by_element": {"In": {"coordination": 5.3, "bond_A": 2.146, "bader_charge_e": 1.98}, "Hf": {"coordination": 6.2, "bond_A": 2.114, "bader_charge_e": 2.71}, "O": {"coordination": 3.1, "bond_A": 2.108, "bader_charge_e": -1.35}}, "mean_anion_shifts_from_fluorite_A": {"tetragonal_along_a": 0.338, "polar_along_c": 0.624, "antipolar_along_c": 0.62}}, "gap_eV": {"r²SCAN+rVV10": 3.64, "HSE06": 4.66}}}}, "easiest_uniform_route": {"r²SCAN+rVV10": "by the tetragonal structure", "r²SCAN": "by the tetragonal structure or with the layers changing roles (within 2 meV)", "PBEsol": "by the tetragonal structure", "LDA": "by the tetragonal structure", "HSE06": "by the tetragonal structure or with the layers changing roles (within 2 meV)"}, "lowest_free_path_found": {"search": "PET-MAD relaxed 14 paths, towards 3 reversed states. The one that was kept, by its r²SCAN+rVV10 top, began as the route by the tetragonal structure, taken as a moving front. It has 4 high summits in PET-MAD, of which r²SCAN+rVV10 refined 3.", "barrier_meV_per_formula_unit": {"r²SCAN+rVV10": 42.9, "HSE06": 41.9}, "r²SCAN+rVV10": {"barrier_eV_per_cell": 1.37, "barrier_over_the_lowest_uniform_one": 0.66, "rows_of_oxygen_at_the_top": {"under a fifth of the way": 1, "on their way": 6, "over four fifths of the way": 1}}, "top": {"r²SCAN+rVV10": {"a_b_c_A": [5.152, 5.088, 5.078], "volume_per_cation_site_A3": 33.28, "by_element": {"In": {"coordination": 6.0, "bond_A": 2.17, "bader_charge_e": 2.02}, "Hf": {"coordination": 6.6, "bond_A": 2.13, "bader_charge_e": 2.73}, "O": {"coordination": 3.4, "bond_A": 2.138, "bader_charge_e": -1.36}}, "mean_anion_shifts_from_fluorite_A": {"tetragonal_along_a": 0.234, "polar_along_c": -0.023, "antipolar_along_c": -0.033}}, "gap_eV": {"r²SCAN+rVV10": 4.39, "HSE06": 5.47}}}, "changes": {"from": "HfO2, stress-free", "the barrier to uniform reversal by the tetragonal structure, in meV per formula unit": {"r²SCAN+rVV10": -20.4, "r²SCAN": -18.3, "PBEsol": -18.3, "LDA": -18.9, "HSE06": -17.5, "methods_agree_on_the_sign": "yes"}, "the barrier to uniform reversal with the layers changing roles, in meV per formula unit": "Not compared, as the two cases' bands pass by different structures halfway.", "the barrier to uniform reversal across the cation planes, in meV per formula unit": {"r²SCAN+rVV10": -9.6, "r²SCAN": -15.5, "PBEsol": -16.4, "LDA": -11.8, "HSE06": -20.6, "methods_agree_on_the_sign": "yes"}, "the barrier on the lowest free path found, in meV per formula unit": {"methods_agree_on_the_sign": "yes among these, but there is no value in r²SCAN, PBEsol and LDA", "note": "The two paths lead to different reversed states, by different routes, which the methods can rank differently."}, "the polarisation that reverses by the tetragonal structure, in μC/cm²": {"r²SCAN+rVV10": -11.1, "r²SCAN": -11.1, "PBEsol": -11.3, "LDA": -11.7, "methods_agree_on_the_sign": "yes"}, "the polarisation that reverses across the cation planes, in μC/cm²": {"r²SCAN+rVV10": 1.1, "r²SCAN": 0.8, "PBEsol": 1.2, "LDA": 1.6, "methods_agree_on_the_sign": "yes"}}, "r²SCAN+rVV10_structure_at_the_top_by_the_tetragonal_structure": {"cell_A": [[10.367, 0.0, 0.0], [0.0, 10.147, 0.0], [0.0, 0.0, 10.136]], "fractional_positions": {"In": "0.9971 0.0057 0.0303; 0.2574 0.5031 0.2670; 0.4943 0.5031 0.5248; 0.5018 0.7437 0.7728", "Hf": "0.9981 0.0123 0.5097; 0.9967 0.2585 0.2603; 0.0046 0.2487 0.7724; 0.0010 0.5085 0.0164; 0.9900 0.4989 0.5173; 0.9940 0.7500 0.2571; 0.9919 0.7481 0.7630; 0.2568 0.0033 0.2713; 0.2527 0.0184 0.7688; 0.2494 0.2497 0.0244; 0.2346 0.2623 0.5038; 0.2568 0.4938 0.7639; 0.2595 0.7360 0.0286; 0.2279 0.7333 0.5168; 0.4987 0.0012 0.0221; 0.5159 0.0018 0.5080; 0.4969 0.2557 0.2745; 0.5041 0.2408 0.7656; 0.4979 0.4960 0.0145; 0.5019 0.7471 0.2761; 0.7573 0.9997 0.2704; 0.7633 0.0058 0.7742; 0.7400 0.2444 0.0252; 0.7460 0.2541 0.5186; 0.7491 0.4984 0.2708; 0.7543 0.5023 0.7744; 0.7375 0.7449 0.0236; 0.7411 0.7415 0.5252", "O": "0.1505 0.1277 0.1508; 0.0963 0.1411 0.3917; 0.1511 0.1233 0.6343; 0.1123 0.1106 0.8891; 0.0919 0.3660 0.1262; 0.1352 0.3917 0.3891; 0.0906 0.3650 0.6338; 0.1566 0.3726 0.8874; 0.1421 0.6176 0.1413; 0.0885 0.6478 0.4017; 0.1322 0.6064 0.6397; 0.1048 0.6552 0.8979; 0.1079 0.8670 0.1391; 0.1603 0.8989 0.4201; 0.1411 0.8631 0.6831; 0.3996 0.1307 0.1433; 0.3512 0.1354 0.3936; 0.4032 0.0821 0.6529; 0.3575 0.1330 0.8959; 0.3510 0.3827 0.1274; 0.3915 0.3810 0.3878; 0.3421 0.3593 0.6413; 0.4118 0.3782 0.8748; 0.4011 0.6382 0.1375; 0.3456 0.6474 0.3859; 0.3747 0.6396 0.6442; 0.3478 0.6072 0.9040; 0.3470 0.8906 0.1247; 0.4072 0.8909 0.3818; 0.3629 0.8716 0.8679; 0.6444 0.1071 0.1392; 0.6068 0.1265 0.3883; 0.6551 0.1126 0.6404; 0.6041 0.1216 0.8939; 0.5949 0.3599 0.1324; 0.6488 0.3661 0.3790; 0.5943 0.3535 0.6297; 0.6571 0.3682 0.8858; 0.6447 0.6135 0.1431; 0.6016 0.6236 0.3927; 0.6456 0.6119 0.6437; 0.6060 0.6203 0.8971; 0.5920 0.8608 0.1339; 0.6572 0.8724 0.3879; 0.5857 0.8584 0.6257; 0.6550 0.8771 0.8898; 0.8879 0.1321 0.1465; 0.8523 0.1205 0.3993; 0.9031 0.1317 0.6432; 0.8523 0.1457 0.8868; 0.8456 0.3817 0.1314; 0.8920 0.3741 0.3860; 0.8428 0.3861 0.6320; 0.9138 0.3970 0.8739; 0.8930 0.6245 0.1430; 0.8460 0.6242 0.3945; 0.8890 0.6302 0.6423; 0.8528 0.6377 0.8932; 0.8453 0.8715 0.1392; 0.9115 0.8833 0.3802; 0.8541 0.8793 0.6340; 0.9205 0.8934 0.8772"}}, "notes_on_the_results": {"doubts": ["r²SCAN+rVV10 found no saddle near the free path's top, which was only relaxed across PET-MAD's path, and wasn't relaxed in other functionals."]}, "run_times": ["tighter r²SCAN+rVV10 relaxations of the phases in our DFT code, 15 runs (94 atoms): 75 to 252 s each on 8 vCPUs (AMD EPYC, Intel Xeon).", "one route's r²SCAN+rVV10 relaxations and elastic bands in our DFT code, with starts and steps from PET-MAD, 3 runs (94 atoms): 1,684 to 2,490 s each on 8 vCPUs (AMD EPYC, Intel Xeon).", "a search for paths with PET-MAD, and its r²SCAN+rVV10 saddles in our DFT code, 2 runs (94 atoms): 1,740 to 2,747 s each on 16 vCPUs (Intel Xeon).", "r²SCAN+rVV10 single points in our DFT code, with a search for lower electronic states and Bader charges (94 atoms): 5,071 s on 8 vCPUs (Intel Xeon).", "the phases, bands and saddle relaxed again in r²SCAN, in our DFT code, with steps from PET-MAD (94 atoms): 2,214 s on 8 vCPUs (AMD EPYC).", "tighter r²SCAN relaxations of the phases in our DFT code (94 atoms): 312 s on 8 vCPUs (Intel Xeon).", "r²SCAN single points in our DFT code, with a search for lower electronic states (94 atoms): 844 s on 8 vCPUs (Intel Xeon).", "the phases, bands and saddle relaxed again in PBEsol, in our DFT code, with steps from PET-MAD (94 atoms): 1,362 s on 8 vCPUs (AMD EPYC).", "tighter PBEsol relaxations of the phases in our DFT code (94 atoms): 262 s on 8 vCPUs (Intel Xeon).", "PBEsol single points in our DFT code, with a search for lower electronic states (94 atoms): 886 s on 8 vCPUs (Intel Xeon).", "the phases, bands and saddle relaxed again in LDA, in our DFT code, with steps from PET-MAD (94 atoms): 3,600 s on 8 vCPUs (Intel Xeon).", "tighter LDA relaxations of the phases in our DFT code (94 atoms): 202 s on 8 vCPUs (AMD EPYC).", "LDA single points in our DFT code, with a search for lower electronic states (94 atoms): 134 s on 8 vCPUs (Intel Xeon).", "HSE06 single points in our DFT code, with a search for lower electronic states (94 atoms): 2,324 s on 16 vCPUs (AMD EPYC).", "r²SCAN+rVV10 single points in our DFT code, with a search for lower electronic states and Berry phases (94 atoms): 3,357 s on 8 vCPUs (Intel Xeon).", "r²SCAN single points in our DFT code, with a search for lower electronic states and Berry phases (94 atoms): 2,035 s on 8 vCPUs (Intel Xeon).", "PBEsol single points in our DFT code, with a search for lower electronic states and Berry phases (94 atoms): 595 s on 8 vCPUs (Intel Xeon).", "LDA single points in our DFT code, with a search for lower electronic states and Berry phases (94 atoms): 595 s on 8 vCPUs (Intel Xeon).", "r²SCAN+rVV10 single points in our DFT code, with a search for lower electronic states, 2 runs (94 atoms): 404 to 412 s each on 8 vCPUs (Intel Xeon)."]}